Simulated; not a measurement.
{"formula": "InMo2O7F", "space_group": "P2/c", "property": "relaxed structure and formation energy", "method": {"name": "r²SCAN", "program": "dft", "known_error": "On oxides and halides in our tests, it missed measured formation enthalpies by 0.07 eV per atom and volumes by 1% on average. Its competing phases and elements may have used any of our builds. Put on one zero, their energies agreed within 0.13 meV per atom in nine of ten, but about one magnetic run in fifty ended in another state."}, "notes": ["A learned potential took the relaxation's first steps, and DFT finished it. No distortion of lower symmetry was looked for, except any that an order of spins or orbitals brings, so the crystal may be unstable against one.", "The hull is built from a list of measured and predicted phases of these elements, in the same method. Most of those were relaxed by a learned potential and then loosely by DFT, which in a few left the potential's cell as it was.", "In our tests the cohesive energies of 22 transition metals missed by 0.4 eV per atom on average, and a compound carries its elements' errors in proportion.", "A label such as O1 counts that element's sites, in the structure's order.", "Our list of phases has no other structure of this formula, so none was compared.", "The gap in r²SCAN is typically 20 to 30% too narrow, by our tests."], "values": {"formation_energy_eV_per_atom": -2.152, "energy_above_hull_meV_per_atom": 0, "cohesive_energy_eV_per_atom": 5.28, "band_gap_eV": 2.85, "gap_is_direct": false, "least_direct_gap_eV": 3.36, "density_g_per_cm3": 4.88, "volume_Å3_per_atom": 13.55, "magnetic_order": "none", "dimensions_of_bonding": 3, "is_polar": false, "nearest_neighbours_Å": {"Mo–O": 1.71, "In–F": 2.07}, "neighbours": {"In": "2 F at 2.07 Å and 5 O (2 at 2.20, 1 at 2.24 and 2 at 2.25 Å) [InF₂O₅ pentagonal bipyramid]", "Mo": "6 O (5 at 1.71 to 2.15 and 1 at 2.44 Å) [MoO₆ octahedron, uneven bonds, angles 73 to 106°]", "O1": "2 Mo at 1.96 Å (135° apart) and 1 In at 2.24 Å", "O2": "2 Mo at 1.86 and 2.15 Å and 1 In at 2.25 Å", "O3": "1 Mo at 1.74 Å and 1 In at 2.20 Å (Mo–O–In 155°)", "O4": "2 Mo at 1.71 and 2.44 Å (175° apart)", "F": "2 In at 2.07 Å (180° apart)"}, "shortest_distances_of_other_pairs_Å": {"Mo–Mo": 3.19, "In–Mo": 3.5}, "lowest_mixture_of_other_formulas": [{"formula": "In2Mo3O12", "space_group": "P2_1/c", "share_of_atoms": 0.515, "formation_energy_eV_per_atom": -2.044, "structure_is_from": "the Materials Project"}, {"formula": "MoO3", "space_group": "P2_1/c", "share_of_atoms": 0.364, "formation_energy_eV_per_atom": -2.069, "structure_is_from": "the Materials Project"}, {"formula": "InF3", "space_group": "R-3c", "share_of_atoms": 0.121, "formation_energy_eV_per_atom": -2.804, "structure_is_from": "the Materials Project"}], "energy_above_that_mixture_meV_per_atom": -6}, "structure": {"cell": {"a": 4.138, "b": 6.387, "c": 11.281, "beta": 90.42}, "sites": [["In", "2e", 0, 0.2086, 0.25], ["Mo", "4g", 0.0946, 0.3226, 0.5934], ["O", "2e", 0, 0.5592, 0.25], ["O", "4g", 0.0018, 0.3489, 0.0675], ["O", "4g", 0.0142, 0.0637, 0.6311], ["O", "4g", 0.4934, 0.3356, 0.9038], ["F", "2f", 0.5, 0.2079, 0.25]], "relaxed_in": "r²SCAN", "before_relaxation": {"source": "a guess, made by putting other elements into another crystal's structure, and relaxing or resizing it with learned potentials", "space_group": "P2/c", "cell": {"a": 4.146, "b": 6.398, "c": 11.26, "beta": 90.5}, "sites": [["In", "2e", 0, 0.2072, 0.25], ["Mo", "4g", 0.0941, 0.3235, 0.5934], ["O", "2e", 0, 0.5579, 0.25], ["O", "4g", 0.002, 0.3476, 0.068], ["O", "4g", 0.0127, 0.0655, 0.6316], ["O", "4g", 0.4941, 0.3367, 0.9036], ["F", "2f", 0.5, 0.2018, 0.25]]}}, "notes_on_the_results": {"notes": ["Through its 5 O and 2 F, In shares edges with 2 Mo, and corners with 2 In and 4 Mo. Through its 6 O, Mo shares edges with 1 In and 1 Mo, and corners with 2 In and 3 Mo (Mo–O–Mo 135 to 175°).", "The formation energy is relative to tetragonal In, bcc Mo, O₂ molecules and F₂ molecules.", "The MoO₃ in the mixture lies 28 meV per atom below a measured form, which is in space group Pnma (COD 9014987).", "The relaxed crystal is itself among the listed phases, one built by analogy with a form of YMo₂O₇F.", "No moments survive from a start with parallel spins.", "The band gap is indirect, from the zone-boundary point k = (0.5, 0.5, 0) to the zone-boundary point k = (0, 0.5, 0). The least direct gap lies at the zone-boundary point k = (0.5, 0.5, 0). Here k is in the reciprocal axes of the conventional cell."]}, "run_times": {"relaxation_and_ground_state": ["The learned potential PET-MAD, first guess at the structure, which DFT may not use (22 atoms): 15 s on 4 vCPUs (AMD EPYC).", "r²SCAN single point (22 atoms, 30 k-points, spin-polarised): 26 s on 4 vCPUs (AMD EPYC).", "r²SCAN single point (22 atoms, 120 k-points): 10 s on 16 vCPUs (AMD EPYC).", "r²SCAN relaxation (22 atoms, 30 k-points, 7 steps): 10 s on 16 vCPUs (AMD EPYC).", "r²SCAN single point with band energies, 2 runs (22 atoms, 30 k-points): 7 s (bands at 30 k-points) and 14 s (bands at 94 k-points) on 16 vCPUs (AMD EPYC).", "r²SCAN single point with band energies (22 atoms, 30 k-points, bands at 18 k-points): 14 s on 4 vCPUs (AMD EPYC).", "Together these used 15 vCPU-minutes."]}}